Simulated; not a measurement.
{"material": "amorphous C₈₀Si₂₀ at 3.101 g/cm³", "family": "covalent amorphous films", "design": {"base": "C", "second": "Si", "second_percent": 20, "third": null, "third_percent": 0, "fourth": null, "fourth_percent": 0, "packing": 105}, "nominal_atomic_percent": {"C": 80.0, "Si": 20.0}, "method": "One cell of this glass, which learned potentials quenched from the melt and DFT then relaxed. One cell's values scatter about the glass's. Springs hindered gas molecules from forming while it was hot, and where there is Si they also hinder any O from bonding to C or H. The density is an input. So fast a quench leaves far more dangling bonds than a real film has, and the composition may really crystallise or unmix. VASP then calculated the cells in r²SCAN+rVV10 at one k-point, without spin. A cell counts as relaxed if no force is over 0.15 eV/Å. A learned potential proposes how the ions follow a strain or a field, and directions in which it slides are pinned. That can leave one cell's modulus a fifth too high. The moduli are Voigt's averages, an upper bound. Neighbours are counted within 0.4 Å of the sum of their covalent radii but not across four-membered rings, and their means are over the atoms other than hydrogen. The mean bond length averages each kind of bond's median, and leaves out bonds to hydrogen. The formation energy is from the elements' crystals and molecules, whose runs had their own cutoff and k-meshes, with no correction. The electrons' responses are plain r²SCAN's. The spectrum is of independent electrons on a finer mesh, with the empty bands raised by HSE06's shift. The index is at 633 nm, from ε∞ in a finite field, with that spectrum's dispersion. A defect's absorption can pull a cell's index below √ε∞.", "check_against_measurements": {"summary": "Against measurements on deposited films, at their measured densities, this method's mean error, and its root-mean-square error in a change, were: Young's modulus 15% high and 31% (9 cases, and 4 with no value); index 31% high and 76% (10 cases, and 7 with no value); dielectric constant κ 4% low and 23% (13 cases, and 1 with no value). Over amorphous materials of all sorts, they were 1% high and 2% for 50 bond lengths, and 1% high and 13% for 53 coordination numbers. The index did no better than predicting no change. No formation energy or thermal conductivity was compared.", "properties": {"Young's modulus": {"bar": "missed, with an error in a change of 31%, against a bar of 22% and 143% for predicting no change", "least_change_taken_as_resolved": "37%"}, "dielectric constant κ": {"bar": "missed, with an error in a change of 23%, against a bar of 15% and 40% for predicting no change", "least_change_taken_as_resolved": "27%"}, "mean bond length": {"bar": "missed, with an error in a change of 2.7% among films, against a bar of 2% and 22% for predicting no change", "least_change_taken_as_resolved": "4%"}, "mean coordination number": {"bar": "missed, with an error in a change of 13% (15% among films), against a bar of 10% and 69% for predicting no change", "least_change_taken_as_resolved": "17%"}}, "failed": {"refractive index": "an error in a change of 76%, against a bar of 3.5% and 18% for predicting no change"}}, "atoms_in_the_cell": {"C": 80, "Si": 20}, "density_g_per_cm3": 3.101, "youngs_modulus_gpa": 430.328, "mean_coordination": 3.82, "mean_bond_length_angstrom": 1.704, "formation_energy_ev_per_atom": 0.597, "pressure_gpa": 3.879, "bulk_modulus_gpa": 255.564, "shear_modulus_gpa": 176.456, "hse06_gap_between_levels_at_gamma_ev": 0.475, "failures": ["It gave no response to a field. Its gap in r²SCAN is under 0.25 eV, which is too narrow for a finite field."], "structure_from_the_learned_potential": {"cubic_cell_side_angstrom": 9.342, "positions_angstrom": {"C": [[9.257, 0.903, 0.036], [1.354, 7.315, 2.058], [6.459, 5.737, 7.264], [0.412, 8.901, 8.672], [0.672, 3.299, 0.282], [5.919, 0.128, 7.958], [6.682, 2.409, 8.148], [0.464, 1.285, 1.397], [4.722, 0.815, 5.444], [6.887, 2.533, 4.637], [4.145, 2.081, 0.248], [1.531, 7.45, 5.187], [5.494, 2.85, 4.136], [2.898, 1.278, 0.086], [4.962, 4.463, 8.67], [0.069, 5.575, 7.673], [5.584, 3.588, 6.42], [2.762, 0.056, 0.681], [4.725, 3.596, 5.176], [2.217, 0.758, 7.414], [0.523, 2.174, 8.591], [4.435, 7.211, 6.95], [5.281, 3.112, 2.666], [5.191, 8.547, 8.889], [7.143, 6.027, 5.953], [5.29, 2.471, 7.43], [7.933, 4.747, 5.53], [0.713, 3.406, 6.296], [9.17, 2.668, 7.341], [2.689, 5.199, 6.579], [8.836, 7.792, 8.82], [0.019, 4.821, 6.217], [8.162, 7.45, 0.674], [5.98, 6.353, 1.356], [2.817, 0.829, 3.957], [6.047, 8.896, 2.098], [0.887, 2.602, 1.497], [4.863, 1.002, 7.023], [3.679, 5.525, 3.224], [5.256, 4.905, 7.242], [7.785, 2.729, 7.17], [7.096, 3.395, 5.966], [8.408, 8.141, 2.024], [2.432, 3.652, 6.569], [4.119, 5.743, 6.5], [3.477, 0.319, 7.198], [0.542, 8.452, 2.269], [5.45, 0.763, 3.014], [7.499, 9.307, 1.801], [6.569, 1.163, 8.939], [1.908, 7.896, 6.626], [6.691, 7.146, 3.649], [5.117, 9.197, 0.928], [6.109, 6.603, 4.929], [5.423, 1.343, 0.67], [1.107, 9.12, 7.254], [1.819, 2.751, 2.617], [3.912, 0.808, 2.753], [8.151, 2.626, 3.765], [7.775, 0.874, 0.451], [1.571, 1.433, 3.432], [8.054, 7.186, 6.351], [2.045, 1.879, 8.321], [7.124, 6.304, 8.309], [3.43, 8.331, 6.579], [8.005, 7.48, 3.41], [4.655, 7.382, 8.441], [5.924, 1.883, 2.057], [0.895, 0.491, 2.433], [5.767, 7.438, 2.499], [3.419, 1.581, 5.076], [2.785, 3.163, 7.982], [5.466, 7.776, 5.779], [8.45, 6.796, 7.757], [7.045, 6.628, 0.379], [4.351, 8.652, 5.289], [5.727, 1.359, 4.419], [3.318, 2.977, 5.414], [3.783, 9.083, 1.647], [4.272, 3.065, 8.43]], "Si": [[0.52, 5.623, 2.071], [8.973, 0.434, 6.028], [1.474, 5.59, 5.209], [6.751, 3.947, 9.299], [1.792, 6.283, 7.849], [8.96, 4.766, 0.029], [3.734, 7.215, 2.417], [8.147, 4.56, 3.546], [6.286, 4.625, 2.163], [3.621, 2.611, 1.983], [2.144, 4.529, 3.278], [2.875, 8.287, 4.183], [4.363, 6.003, 0.321], [1.784, 7.897, 0.292], [0.346, 2.139, 4.765], [2.314, 4.395, 0.117], [9.073, 7.816, 4.899], [7.768, 1.735, 2.159], [6.942, 8.714, 6.552], [4.632, 5.421, 4.726]]}}, "structure_relaxed_by_dft": {"cubic_cell_side_angstrom": 9.342, "positions_angstrom": {"C": [[9.254, 0.918, 0.035], [1.315, 7.343, 2.115], [6.459, 5.753, 7.254], [0.383, 8.916, 8.648], [0.731, 3.302, 0.28], [5.922, 0.12, 7.966], [6.698, 2.408, 8.153], [0.432, 1.313, 1.407], [4.738, 0.809, 5.411], [6.91, 2.535, 4.645], [4.129, 2.086, 0.27], [1.528, 7.425, 5.172], [5.52, 2.835, 4.16], [2.888, 1.266, 0.087], [4.986, 4.445, 8.679], [0.081, 5.576, 7.679], [5.613, 3.589, 6.437], [2.737, 0.065, 0.694], [4.745, 3.556, 5.212], [2.225, 0.739, 7.394], [0.537, 2.17, 8.586], [4.44, 7.207, 6.93], [5.275, 3.109, 2.694], [5.17, 8.547, 8.885], [7.147, 6.03, 5.944], [5.31, 2.462, 7.433], [7.94, 4.757, 5.529], [0.726, 3.413, 6.294], [9.182, 2.691, 7.347], [2.701, 5.182, 6.562], [8.803, 7.829, 8.806], [0.033, 4.836, 6.212], [8.121, 7.483, 0.666], [5.987, 6.333, 1.367], [2.773, 0.805, 3.977], [6.046, 8.899, 2.094], [0.935, 2.61, 1.488], [4.879, 0.987, 7.002], [3.697, 5.561, 3.253], [5.269, 4.902, 7.249], [7.805, 2.735, 7.175], [7.114, 3.398, 5.976], [8.373, 8.161, 2.026], [2.43, 3.643, 6.562], [4.136, 5.727, 6.508], [3.483, 0.294, 7.17], [0.491, 8.489, 2.296], [5.458, 0.754, 3.02], [7.488, 9.329, 1.796], [6.566, 1.164, 8.952], [1.902, 7.871, 6.615], [6.685, 7.147, 3.651], [5.108, 9.194, 0.931], [6.12, 6.601, 4.933], [5.414, 1.341, 0.679], [1.093, 9.104, 7.243], [1.818, 2.788, 2.635], [3.896, 0.808, 2.781], [8.163, 2.666, 3.753], [7.771, 0.87, 0.455], [1.543, 1.455, 3.448], [8.058, 7.19, 6.343], [2.053, 1.861, 8.31], [7.129, 6.291, 8.292], [3.419, 8.31, 6.542], [7.99, 7.485, 3.404], [4.626, 7.388, 8.422], [5.915, 1.877, 2.065], [0.803, 0.532, 2.484], [5.78, 7.432, 2.497], [3.425, 1.575, 5.078], [2.801, 3.155, 7.966], [5.463, 7.76, 5.758], [8.457, 6.798, 7.75], [7.043, 6.612, 0.388], [4.345, 8.622, 5.227], [5.77, 1.347, 4.421], [3.358, 2.938, 5.461], [3.765, 9.092, 1.67], [4.284, 3.05, 8.431]], "Si": [[0.465, 5.651, 2.049], [8.963, 0.43, 5.988], [1.481, 5.574, 5.191], [6.767, 3.92, 0.03], [1.809, 6.283, 7.842], [8.982, 4.753, 0.008], [3.843, 7.181, 2.363], [8.127, 4.59, 3.556], [6.25, 4.607, 2.175], [3.63, 2.592, 2.033], [2.116, 4.616, 3.194], [2.822, 8.265, 4.157], [4.344, 5.988, 0.294], [1.797, 7.884, 0.367], [0.327, 2.171, 4.768], [2.344, 4.401, 0.066], [9.078, 7.832, 4.888], [7.766, 1.757, 2.182], [6.939, 8.703, 6.564], [4.65, 5.404, 4.737]]}}, "run_times": ["melt and quenches on learned NEPs in LAMMPS, and an anneal on PET-MAD-S 1.6, 6 runs (100 atoms): 3,982 to 4,100 s each on 4 vCPUs (AMD EPYC).", "r²SCAN+rVV10 relaxation in VASP, 6 runs (100 atoms): 310 to 486 s each on 16 vCPUs (AMD EPYC, Intel Xeon).", "r²SCAN response to a field in VASP (100 atoms): 2,309 s on 16 vCPUs (AMD EPYC).", "r²SCAN+rVV10 force constants in VASP (100 atoms): 752 s on 16 vCPUs (AMD EPYC).", "r²SCAN+rVV10 elastic constants in VASP, 6 runs (100 atoms): 404 to 955 s each on 16 vCPUs (AMD EPYC, Intel Xeon).", "HSE06 levels in VASP, 4 runs (100 atoms): 43 to 228 s each on 16 vCPUs (AMD EPYC, Intel Xeon).", "r²SCAN optical spectrum in VASP, 4 runs (100 atoms): 189 to 366 s each on 16 vCPUs (AMD EPYC).", "r²SCAN response to a field in VASP, with no result, 3 runs: 43 to 49 s each on 16 vCPUs (AMD EPYC)."]}